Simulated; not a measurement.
{"formula": "SrCu7O12", "space_group": "Im-3", "property": "orbital make-up of the electronic states", "method": {"name": "r²SCAN, with Löwdin's projections of the states", "program": "our DFT code", "known_error": "In our tests on 61 crystals, our DFT code and VASP agreed within 0.05 eV on a centre and 1 point on a share nine times in ten, but another choice of orbitals often changes a share by 10 to 60% of itself, and typically moves a centre by 0.1 eV, or by 0.3 for an early metal's d and 0.7 for a metal's p."}, "notes": ["Our DFT code projects the states on free atoms' orbitals, made orthogonal by Löwdin's method, and our own script averages over energy, so counts and shares are approximate.", "A shell's centre is the mean energy of the middle 80% of its filled states, over all its element's atoms, and its marks are the means around their 10% and 90% points. Its count includes its share of the bonds, so a formally empty shell has one too.", "What a shell has below the lowest energy that is counted, as in the 2s bands of N, O and F, is left out, so its count can be short.", "Energies are from the Fermi level, and states are counted down to −12 eV. A shell may have gaps between its marks, so its centre is a mean and needn't be a level. Weight in a distant band can pull a mark far out, and the centre too.", "Densities of states are of both spins, and are converged to about 5%, except beside narrow peaks and in dips. Those at the Fermi level are averaged over about 0.1 eV, so beside a steep edge they take in its tail.", "The rest of the states lies in shells that aren't named, such as most elements' outer s, or in no orbital, as between the atoms. Most metals' empty p shells aren't projected on, so their neighbours' counts and shares take in part of that weight.", "The empty d shell of Sr is projected on for the shares, and not for the counts.", "The d shell of Sr is wide enough to take in part of the neighbours' states, so its weight at the Fermi level can be too high.", "The remaining notes are on the crystal's structure and ground state.", "Without a U, r²SCAN can turn an insulating oxide or halide with moments into a metal.", "r²SCAN can give a metal moments that are too large, or that the real one lacks, and can choose the wrong order."], "values": {"filled_shells": {"Cu 3d": {"electrons_per_atom": 9.0, "centre_eV": -3.28, "lower_mark_eV": -5.6, "upper_mark_eV": -1.2}, "O 2p": {"electrons_per_atom": 5.0, "centre_eV": -3.06, "lower_mark_eV": -5.9, "upper_mark_eV": -0.4}}, "states_at_the_fermi_level_per_eV_per_atom": 0.4, "mean_states_per_eV_per_atom_in_ranges_from_the_fermi_level": {"−1.5 to 0 eV": 0.97, "−0.3 to 0 eV": 0.81, "0 to 0.3 eV": 0.17, "0 to 1.5 eV": 0.28}, "shares_at_the_fermi_level_percent": {"O 2p": 68, "Cu 3d": 28, "the rest": 3}, "states_at_the_fermi_level_per_eV_per_atom_of_its_element": {"Sr 4d": 0.016, "Cu 3d": 0.33, "O 2p": 0.46}}, "structure": {"cell": {"a": 7.259}, "sites": [["Sr", "2a", 0, 0, 0], ["Cu", "6b", 0, 0.5, 0.5], ["Cu", "8c", 0.25, 0.25, 0.25], ["O", "24g", 0, 0.1752, 0.3157]], "relaxed_in": "r²SCAN", "starting_structure": "a calculated one from the Alexandria database"}, "ground_state": {"method": "r²SCAN", "program": "our DFT code", "energy_above_hull_meV_per_atom": 58, "magnetic_order": "antiferromagnetic"}, "notes_on_the_results": {"notes": ["Within 1.5 eV of the Fermi level the density of states, per eV and atom and averaged over about 0.1 eV, is highest (1.49) at −0.55 eV. It stays above half of that from −0.88 to −0.12 eV. Within 1.5 eV of the Fermi level it is lowest (0.026) at +0.30 eV."]}, "run_times": {"this_property": ["Our DFT code, r²SCAN single point with density of states, 2 runs (40 atoms, 5×5×5 k-mesh, 9×9×9 k-mesh for the density of states, spin-polarised): 59 to 70 s each on 16 vCPUs (AMD EPYC).", "Of these, the runs added for the analysis of the shells (methods run: r²SCAN) used 16 vCPU-minutes.", "Of these, the runs added for the analysis of the Fermi level (methods run: r²SCAN) used 19 vCPU-minutes.", "A calculation may also rest on runs that weren't added for it."]}}